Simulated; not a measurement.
{"formula": "K3AlF6", "space_group": "Fm-3m", "property": "elastic stiffness", "method": {"name": "r²SCAN, from the stresses under strains of about 1% with the atoms relaxed, at 0 K", "program": "dft", "known_error": "In our tests of r²SCAN on semiconductors and insulators without moments, the bulk modulus was typically 6% from the measured one (167 crystals), and the shear modulus 4%, mostly too high (57)."}, "notes": ["The constants are the independent ones, in Voigt's notation.", "The first three moduli are a polycrystal's, as Hill's means of Reuss's and Voigt's bounds, and they give the sound speeds and the Debye temperature. The hydrostatic bulk modulus is a single crystal's, in the limit of zero pressure. The minimum conductivity is Cahill's estimate of what vibrations alone would carry in the same solid fully disordered, at high temperature, and isn't the crystal's.", "An elastically stable crystal can still have unstable vibrations.", "The remaining notes are on the crystal's structure and ground state.", "A real form can lie above another if it is made at high pressure or temperature. DFT can also misrank two forms, as r²SCAN puts rutile above anatase, and hcp Co above bcc.", "The gap of a halide in r²SCAN is typically 25 to 35% too narrow, by our tests."], "caution": "Some of these results are doubtful; see the notes after them.", "structure": {"cell": {"a": 8.546}, "sites": [["K", "4a", 0, 0, 0], ["K", "8c", 0.25, 0.25, 0.25], ["Al", "4b", 0.5, 0.5, 0.5], ["F", "24e", 0.2885, 0, 0]], "relaxed_in": "r²SCAN", "starting_structure": "a calculated one from the Materials Project"}, "values": {"bulk_modulus_GPa": 46.2, "shear_modulus_GPa": 13.8, "young_modulus_GPa": 37.7, "poisson_ratio": 0.36, "elastically_stable": true, "elastic_constants_GPa": {"C11": 106, "C12": 16.5, "C44": 4.5}, "density_g_per_cm3": 2.75, "hydrostatic_bulk_modulus_GPa": 46.2, "bulk_modulus_bounds_GPa": [46.2, 46.2], "shear_modulus_bounds_GPa": [7.1, 20.5], "universal_anisotropy_index": 9.4, "bulk_over_shear_modulus": 3.34, "young_moduli_along_x_y_z_GPa": [101, 101, 101], "linear_compressibilities_along_x_y_z_per_TPa": [7.22, 7.22, 7.22], "longitudinal_sound_speed_km_per_s": 4.85, "transverse_sound_speed_km_per_s": 2.24, "mean_sound_speed_km_per_s": 2.53, "debye_temperature_K": 301, "minimum_lattice_thermal_conductivity_W_per_m_K": 0.83}, "ground_state": {"method": "r²SCAN", "program": "dft", "energy_above_hull_meV_per_atom": 18, "magnetic_order": "none"}, "notes_on_the_results": {"notes": ["The crystal is so anisotropic that its polycrystal's shear modulus, and what follows from that, is only a rough guide.", "The remaining notes are on the crystal's structure and ground state.", "The crystal lies 18 meV per atom above another structure of this formula, one from the Materials Project in space group I4/m."]}, "run_times": {"this_property": ["r²SCAN relaxation in a fixed cell for the elastic constants, 2 runs (10 atoms, 5×5×5 k-mesh, 4 steps): 17 to 18 s each on 4 vCPUs (Intel Xeon).", "r²SCAN relaxation in a fixed cell for the elastic constants (10 atoms, 5×5×5 k-mesh, 1 step): 3 s on one H100 GPU.", "Together these used 2.3 vCPU-minutes and 3 s of an H100."]}}